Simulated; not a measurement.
{"formula": "BaAg6Se4", "space_group": "P-6m2", "property": "optical response and colour of a metal", "method": {"name": "r²SCAN", "program": "dft", "known_error": "In our tests on 21 metals, its reflectance near 633 nm missed the measured one by 4 percentage points in the median, but by 19 to 28 in copper, TiN and AuAl₂, and in an earlier test by 38 in VN."}, "notes": ["The spectrum is that of independent particles, without local fields or spin–orbit coupling. The free electrons' damping isn't calculated, but taken as 0.1 eV. The transitions between bands are smeared by 0.1 eV, and their lifetimes, which would smooth peaks and dips, are left out.", "A reflectance is a flat surface's at normal incidence, and the colour is that of its mirror reflection in daylight. They and ε are means over polarisations. The film is free-standing and has that mean ε, and the sunlight is AM1.5G. The sphere is far smaller than the wavelength, and a value for a range is a mean over photon energy. The dip is the lowest clear local minimum from 390 to 750 nm, and its place is only rough.", "r²SCAN puts the filled d bands of Ag too high, so any transitions from them begin too low, in a true metal by some tenths of an eV.", "The remaining notes are on the crystal's structure and ground state.", "r²SCAN puts Cu's and Ag's filled d levels too high, so such a compound's gap is typically 0.6 to 1.1 eV too narrow, and can close."], "caution": "Some of these results are doubtful; see the notes after them.", "structure": {"cell": {"a": 8.148, "c": 4.26}, "sites": [["Ag", "3j", 0.5459, 0.4541, 0], ["Ag", "3k", 0.2064, 0.7936, 0.5], ["Ba", "1a", 0, 0, 0], ["Se", "1c", "1/3", "2/3", 0], ["Se", "3k", 0.8221, 0.1779, 0.5]], "relaxed_in": "r²SCAN", "starting_structure": "a calculated one from the Alexandria database"}, "values": {"unscreened_plasma_energy_of_free_electrons_eV": null, "polarisation_of_plasmon_and_onset": "none, as they are those of the mean ε", "lowest_plasmon_eV": null, "interband_onset_eV": null, "reflectance_percent": {"450 nm": 33, "550 nm": 33, "633 nm": 30, "650 nm": 29}, "permittivity_at_633_nm": {"ε1": 11, "ε2": 3.9}, "dip_in_reflectance": {"wavelength_nm": 750, "reflectance_percent": 28}, "interband_ε2": {"0.5 eV": 5.9, "0.75 eV": 5.2, "1 eV": 5.4, "1.25 eV": 5.4, "1.5 eV": 4.6, "2 eV": 4.2, "3 eV": 8.8, "5 eV": 9.6}, "colour_CIELAB": {"L*": 64, "a*": -1, "b*": -1, "C*": 2}, "sunlight_absorbed_by_an_opaque_piece_percent": 69, "daylight_through_a_10_nm_film_percent": 50, "width_of_hyperbolic_range_eV": 0.0, "absorption_of_a_small_sphere_in_water_um2_per_um3": {"400 to 700 nm": 7.9, "700 to 1350 nm": 3.6}, "mean_interband_ε2_from_800_to_2500_nm": 5.3}, "ground_state": {"method": "r²SCAN", "program": "dft", "energy_above_hull_meV_per_atom": 70, "magnetic_order": "none"}, "notes_on_the_results": {"notes": ["In this method it is a semimetal, whose few free carriers depend on how the Fermi level is smeared. Their plasma energy comes out about 0.5 eV (0.5 across c and 0.6 along c), which is too rough to count as a value, and the plasmon gets none either.", "Up to 8 eV, the mean ε₂ of the transitions between bands has local peaks of 6.0 at 0.5 eV, 9.3 at 2.9 eV and 9.8 at 4.3 eV. It is already over 1 at 0.3 eV, the lowest energy that is looked at, so no onset is given.", "At 633 nm, depending on the polarisation, it reflects 32% across c and 26% along c, a contrast of 6 points.", "Between 0.5 and 5 eV, a small sphere of it in water absorbs with its most prominent peak at 1.48 eV, where its cross-section for each volume is 4.4 μm² per μm³ and ε is 6.7 + 5.1i for the polarisation that absorbs most. By 5 eV that cross-section has risen further, to 40. The sphere's plasmon needs ε₁ near −3.5 and a small ε₂.", "From 5.59 eV to 6.21 eV, ε₁ is negative for one polarisation and positive for another, and that is the widest of several such stretches. But to count as hyperbolic it has to be larger in size than ε₂ in both, and no such range is 0.05 eV wide. Within that stretch it comes nearest at 5.72 eV, where ε is −0.54 + 7.4i across c and 1.2 + 6.3i along c.", "The remaining notes are on the crystal's structure and ground state.", "Another structure of this formula, one from Alexandria in space group I4/mmm, lies 28 meV per atom below the crystal."]}, "run_times": {"this_property": ["r²SCAN single point with independent-particle optics (11 atoms, 270 k-points, 170 bands, k·p interpolation between the k-points): 2.4 min on 4 vCPUs (Intel Xeon)."]}}